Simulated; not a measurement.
{"formula": "CdAl4Sb4S", "space_group": "R3m", "property": "surface energy and band edges", "of": {"face": "(0 1 -1 2)", "terminations": ["Sb, with Al at 0.38 Å and S at 0.79 Å beneath it as cut", "Al, with Sb at 0.38 Å, Al at 0.73 Å, Sb at 1.11 Å and Cd at 1.45 Å beneath it as cut"]}, "method": {"name": "r²SCAN+rVV10 on a slab", "program": "dft"}, "notes": ["The cut breaks 6.5 Al–Sb (2.65 Å) and 1.3 Cd–S (2.65 Å) bonds per nm², for the two new faces together.", "The slab's two sides differ, so its energy and stress are their means, and any pair of numbers is in the order of the terminations.", "The slab is bare and stoichiometric. A learned potential (PET-OMat) chose its cut.", "The values leave out spin–orbit coupling.", "The remaining notes are on the crystal's structure and ground state.", "Without spin–orbit coupling, a narrow gap in r²SCAN+rVV10 of a compound of Sb, Te, Hg or Tl can be too wide as well as too narrow.", "With spin–orbit coupling a gap in r²SCAN+rVV10 is usually too narrow, so it needn't be nearer the real one than the gap without."], "caution": "Some of these results are doubtful; see the notes after them.", "structure": {"cell": {"a": 4.325, "c": 52.529}, "sites": [["Cd", "3a", 0, 0, 0], ["Al", "3a", 0, 0, 0.1961], ["Al", "3a", 0, 0, 0.3936], ["Al", "3a", 0, 0, 0.5973], ["Al", "3a", 0, 0, 0.7948], ["Sb", "3a", 0, 0, 0.1452], ["Sb", "3a", 0, 0, 0.5465], ["Sb", "3a", 0, 0, 0.744], ["Sb", "3a", 0, 0, 0.9475], ["S", "3a", 0, 0, 0.3504]], "relaxed_in": "r²SCAN+rVV10", "starting_structure": "a calculated one, made by putting other elements into a structure from the Materials Project or the Crystallography Open Database and relaxing it with the learned potential PET-OMat", "slab": {"atoms": 100, "thickness_A": 18.5, "surface_cell": {"a": 8.65, "b": 17.69, "gamma": 90.0}}}, "values": {"mean_surface_energy_J_per_m2": null, "ionisation_energy_eV": null, "electron_affinity_eV": null}, "ground_state": {"method": "r²SCAN+rVV10", "program": "dft", "energy_above_hull_meV_per_atom": 16, "magnetic_order": "none"}, "notes_on_the_results": {"notes": ["As cut, the slab has an electric field inside, from a polar cut or from charge that passes between its sides, and it wasn't relaxed. Another termination of this face needn't have one. Such a field tilts a slab's levels, and makes its energy depend on its thickness. So its figures are unreliable, and none is given as a value."], "on_the_method": {"known_error": "None applies, since it gives no value."}}, "run_times": {"this_property": ["The learned potential PET-OMat, first guess at the structure, which DFT may not use (10 atoms): 13 s on 4 vCPUs (AMD EPYC).", "The learned potential PET-OMat, screening and relaxations of candidate slabs, 5 runs (at most 128 atoms): from 34 s (1 face) to 5.0 min (14 faces) on 16 vCPUs (AMD EPYC), summing to 10 min.", "r²SCAN+rVV10 relaxation in a fixed cell, 5 runs (cell with vacuum): from 48 s (50 atoms, 6 k-points, 5 steps) to 5.6 min (100 atoms, 6 k-points, 7 steps) on 16 vCPUs (AMD EPYC), summing to 14 min.", "r²SCAN+rVV10 relaxation in a fixed cell (80 atoms, 6 k-points, cell with vacuum, 5 steps): 6 s on one H100 GPU.", "r²SCAN+rVV10 relaxation in a fixed cell (160 atoms, 9 k-points, cell with vacuum, 6 steps): 7.0 min on 32 vCPUs (AMD EPYC).", "r²SCAN+rVV10 single point, 29 runs: from 19 s (20 atoms, 72 k-points) to 14 min (160 atoms, 7 k-points, cell with vacuum) on 16 vCPUs, summing to 84 min.", "r²SCAN+rVV10 single point, 5 runs: from 22 s (10 atoms, 112 k-points) to 77 s (20 atoms, 56 k-points) on 4 vCPUs, summing to 3.7 min.", "r²SCAN+rVV10 single point, 2 runs: 4 s (20 atoms, 112 k-points) and 4 s (40 atoms, 28 k-points, cell with vacuum) on one H100 GPU.", "r²SCAN+rVV10 single point with band energies (80 atoms, 8 k-points, bands at 17 k-points, cell with vacuum): 8 s on one H100 GPU.", "r²SCAN+rVV10 single point with band energies, 2 runs (10 atoms, bands at 1 k-point): 5 s (100 k-points) and 11 s (64 k-points) on 4 vCPUs (AMD EPYC).", "r²SCAN+rVV10 single point with band energies, 2 runs (bands at 15 k-points, cell with vacuum): 4.1 min (80 atoms, 7 k-points) and 19 min (160 atoms, 13 k-points) on 16 vCPUs (AMD EPYC).", "HSE06 single point (10 atoms, 64 k-points): 20 s on 16 vCPUs (AMD EPYC).", "HSE06 single point, 2 runs (50 atoms, cell with vacuum): 15 min (3 k-points) and 37 min (4 k-points) on 16 vCPUs (AMD EPYC).", "HSE06 single point, out of memory (100 atoms, 5 k-points, cell with vacuum): 23 s on 16 vCPUs (AMD EPYC).", "Together these used 53 vCPU-hours and 23 s of an H100.", "These runs were for 8 cuts of its faces together."]}}